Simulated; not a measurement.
{"formula": "K3NaMn2Cl9", "space_group": "P-3m1", "property": "magnetic ground state among collinear orders", "method": {"name": "r²SCAN+U+rVV10 (U = 1.7 eV on Mn)", "program": "dft", "known_error": "On oxides and halides with a U in our tests, it told rightly whether a magnet has a net moment or is an antiferromagnet in 158 of 184, missed measured ordered moments by 0.3 μB on average, and gave an order to 10 of 11 that really have none. Its competing phases and elements may have used any of our builds. Put on one zero, their energies agreed within 0.13 meV per atom in nine of ten, but about one magnetic run in fifty ended in another state."}, "notes": ["The moments are spins alone, and a site's is that within a sphere whose radius is about 0.4 of its atom's shortest bond.", "The polarisation is averaged over about 0.1 eV."], "caution": "Some of these results are doubtful; see the notes after them.", "values": {"magnetic_order": "ferromagnetic", "kind_of_order_is_decided_in_this_method": false, "net_moment_μB_per_formula_unit": 9.0, "magnetisation_T": 0.28, "site_moments_μB": {"Mn": 4.15}, "spin_polarisation_at_fermi_level_percent": 100, "whole_band_gap_of_the_insulating_spin_eV": 4.32, "list_of_orders": [{"order": "parallel spins", "energy_meV_per_magnetic_atom": 0}, {"order": "spins opposed in none of the Mn–Mn pairs at 4.99 Å and all at 7.11 Å", "energy_meV_per_magnetic_atom": 3.1}, {"order": "spins opposed in 1/6 of the Mn–Mn pairs at 4.99 Å and 1/3 at 7.11 Å", "energy_meV_per_magnetic_atom": 32}, {"order": "spins opposed in 1/3 of the Mn–Mn pairs at 4.99 Å and 1/3 at 7.11 Å", "energy_meV_per_magnetic_atom": 66}, {"order": "spins opposed in all of the Mn–Mn pairs at 4.99 Å and none at 7.11 Å", "energy_meV_per_magnetic_atom": 220}]}, "structure": {"cell": {"a": 7.042, "c": 8.731}, "sites": [["K", "1a", 0, 0, 0], ["K", "2d", "1/3", "2/3", 0.3476], ["Na", "1b", 0, 0, 0.5], ["Mn", "2d", "1/3", "2/3", 0.8341], ["Cl", "3e", 0.5, 0, 0], ["Cl", "6i", 0.1713, 0.8287, 0.6815]], "relaxed_in": "r²SCAN+U+rVV10 (U = 1.7 eV on Mn)", "starting_structure": "a calculated one from the Alexandria database"}, "ground_state": {"method": "r²SCAN+U+rVV10", "program": "dft", "energy_above_hull_meV_per_atom": 32}, "notes_on_the_results": {"notes": ["By their coarse meshes of k-points, the list's energies can be several meV off.", "The magnetic order is undecided, since the lowest states are too close to rank with confidence. One of them has opposed spins and no net moment, and the values are for another. The pairs that Cl bridges at over 140° are Mn–Cl–Mn at 4.99 Å (180°).", "This is the lowest state found from nine collinear starts. The list's distances and energies, per Mn, are from rougher runs with fewer k-points, on the structure relaxed from parallel spins. With the full k-points, and relaxed only where that promised a gain, the best other state lies 2.6 meV per Mn higher. The list leaves out further states, from +69 up.", "The Mn ions lie on a symmetry axis and, by a rough count from the net moment, may have their d level partly filled, and no run started from a Jahn–Teller distortion that alternates from ion to ion. So r²SCAN+U+rVV10 could have missed a gap that needs such a distortion, or an order of the orbitals or charges.", "The electrons with a U may settle in several states, and this is the lowest that a search found in this cell.", "The ground state's Fermi level lies about 0.2 eV below a gap of about 3.1 eV, with 1 hole between them for every 15 atoms. It is a half-metal, with its gap in the minority spin.", "The crystal comes out as a metal with its U, which suits insulators: a U favours moments, and an order of charges or orbitals that would open a gap can be missed."]}}